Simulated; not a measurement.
{"formula": "Cu2MgGeSe4", "space_group": "I-42m", "property": "barrier to an ion's migration", "of": {"ion": "Cu", "charge": 1, "mechanism": "vacancy", "path": "the easiest"}, "method": {"name": "r²SCAN in a supercell, on paths from nudged elastic bands in the learned potential PET-MAD", "program": "The DFT code, with UPET 0.3.1 and ASE 3.30 for the paths", "known_error": ""}, "notes": ["The barrier is the least energy, above the lowest form of one isolated vacancy, at which the hops that were found join into an endless path. The energy to make the vacancy, its binding to other defects, and zero-point motion are left out.", "The supercell has 64 atoms and repeats every 11.4 Å, with the crystal's lattice held. The vacancy is made by removing Cu⁺, against a uniform background charge, so no polaron goes with it.", "The potential's own figures come from structures that the learned potential PET-MAD relaxed and DFT didn't. The potential was trained on r²SCAN, and has no notion of charge.", "The search follows a limited number of forms and hops, and can miss a lower path.", "Fixed settings of the search for hops, unless a run says otherwise: BFGS relaxes the defect's forms to 0.015 eV/Å or for 150 steps, whichever comes first. Each hop is first relaxed halfway along, in up to 5 of the roomiest ways past the atoms in between. Only hops that may bear on a barrier, and a few more, get a band, by one of those ways. Another way gets one only if its middle lies below that band's top, so a lower way can be missed. A band starts with 5 to 9 images between its ends, and has springs of 1 eV/Å² and the improved tangent. FIRE moves it to 0.3 eV/Å or for 25 steps, and then, with its top image climbing and looser limits for the others, to 0.04 eV/Å or for 80 steps. A band that passes a resting place is split there. A top image that hasn't settled is then moved on its own, by BFGS. A hop is given up if its ends relax to other places, if over 0.12 eV/Å is left on its top image, or if an atom jumps over 2.2 Å between images. In a larger cell BFGS relaxes each form and saddle to 0.01 eV/Å or for 110 steps, with a saddle kept from moving along its unstable mode, or along its band if none is found. It counts as lost there if its fastest atom's distance to one of its 4 nearest neighbours changes by over 0.3 Å. Any band still running 120 minutes into the search is stopped, and so is any relaxation at 180 minutes.", "Fixed settings of the denser bands in PET-MAD: up to 12 hops that still have no saddle, and may decide the easiest path or the barrier that was asked for, get such bands from two starts, and keep the lower. Those have 7 to 35 images between their ends, whatever number the run has set, and springs of 5 eV/Å². FIRE moves them whole for up to 250 steps, and only then do their top images climb, by BFGS. They are given up 220 minutes into the search, and in this potential the search's other two limits on time are 180 minutes longer than usual.", "Fixed settings of DFT's correction of a hop: it takes up to 10 quasi-Newton steps, which start from the potential's force constants and move no atom over 0.2 Å. They end once the next is predicted to change the energy by under 0.02 eV, or 0.06 after the last that is allowed, and that change is added. A saddle whose first forces reach 0.15 eV/Å (rms) is also tested by a step off it, if any step is left.", "The remaining notes are on the crystal's structure and ground state.", "r²SCAN puts Cu's and Ag's filled d levels too high, so such a compound's gap is typically 0.6 to 1.1 eV too narrow, and can close."], "caution": "Some of these results are doubtful; see the notes after them.", "values": {"barrier_eV": 1.03, "path_crosses_the_crystal": "along c", "hops_calculated_in_DFT": [{"between": "two Cu sites", "length_Å": 5.53, "direction": "along c", "saddle_above_the_lowest_form_eV": 1.03}, {"between": "two Cu sites", "length_Å": 4.04, "direction": "along ⟨110⟩", "saddle_above_the_lowest_form_eV": 1.12}], "neighbours_of_the_moving_ion": {"at_the_limiting_saddle": "2 Se at 2.31 Å, 2 more Se at 2.81 to 2.89 Å and 2 Mg at 2.92 to 2.98 Å", "nearest_other_atom_there": "Ge at 3.04 Å", "nearest_Se_there_had_they_not_moved": "2.18 Å", "nearest_Se_when_it_is_on_its_lattice_site": "4 at 2.41 Å"}, "by_the_learned_potential_alone": {"barrier_without_size_correction_eV": 0.99, "energies_along_the_limiting_hop_without_size_correction_eV": [0.0, 0.18, 0.68, 0.99, 0.93, 0.88, 0.99, 0.78, 0.33, 0.05, 0.0], "limiting_hop_bows_by_Å": 0.0}}, "structure": {"cell": {"a": 5.72, "c": 11.06}, "sites": [["Cu", "4d", 0, 0.5, 0.25], ["Mg", "2a", 0, 0, 0], ["Ge", "2b", 0, 0, 0.5], ["Se", "8i", 0.2357, 0.2357, 0.3678]], "relaxed_in": "r²SCAN", "starting_structure": "a calculated one, made by putting other elements into a structure from the Materials Project or the Crystallography Open Database and relaxing it with the learned potential PET-OMat"}, "ground_state": {"method": "r²SCAN", "program": "dft", "energy_above_hull_meV_per_atom": 18, "magnetic_order": "none"}, "notes_on_the_results": {"notes": ["For the lowest vacancy and the other saddle, DFT's energy is that of a structure which the potential relaxed and DFT didn't, since DFT's forces on it were already small.", "The barrier isn't corrected for the strain between the defect and its periodic copies, which is often worth 0.1 eV. The potential's correction, from a cell of 320 atoms (21.2 Å), wasn't applied, since not every form and saddle could be followed into that cell.", "In the potential, and before any correction for the cell's size, the limiting hop has a resting place on the way, 0.11 eV below the saddle.", "On the potential's vacancy and saddle, r²SCAN found forces of 0.04 eV/Å (rms). Relaxing the saddle in r²SCAN moved atoms by up to 0.09 Å. That took 1 step for the saddle.", "Of 3 candidate hops, the potential has a finished band for each. With no correction for the cell's size, it has the limiting hop's top at 0.99 eV. The lowest hop that this calculation left to the potential is one of 5.72 Å along a, with its top at 1.38 eV.", "Joining hops into one network in all three directions takes 1.12 eV, by a calculation that rests partly on structures which only the potential relaxed.", "In the supercell the potential has 0.99 eV for the saddle that limits its own easiest path, and on the same structures, with no atom moved, a second potential, PET-OMat, has 0.98 eV."]}, "run_times": {"this_property": ["The learned potential PET-MAD, relaxations and nudged elastic bands for a vacancy's hops, then single points of the smaller cell in PET-OMat (63 atoms, at least 3 paths, minima and saddles relaxed again with 319 atoms): 3.2 min on 16 vCPUs (AMD EPYC).", "The learned potential PET-MAD, finite-difference Hessian to precondition DFT's steps, 3 runs (63 atoms): 29 to 53 s each on 4 vCPUs, summing to 2.2 min.", "r²SCAN single point (63 atoms, 4 k-points, charged cell): 85 s on 4 vCPUs (Intel Xeon).", "r²SCAN single point, 3 runs (63 atoms, 4 k-points, charged cell): 22 to 31 s each on 16 vCPUs (Intel Xeon), summing to 77 s.", "Together these used 87 vCPU-minutes."]}}